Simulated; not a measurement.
{"formula": "Nb3Br8", "space_group": "R-3m", "property": "a calculation that gave no result", "of": "the electronic and static permittivities, Born charges and optical vibrations at Γ", "method": {"name": "the dielectric response, starting from the crystal as relaxed in B3LYP", "program": "Our DFT code and perhaps 0.2.0", "in_general": "Perturbation theory gives the electronic permittivity and, except in most magnets, the Born charges. Where it can't take the ground state's functional, another stands in. Harmonic vibrations give the ions' part. Against measurements, r²SCAN's electronic permittivity was typically 5% off (HSE06's 2%), at worst 31% high or 66% low, and the top frequency 3%. Across 120 crystals, r²SCAN's static permittivity was typically 4% off below 20, and 21% above. Our DFT code gives the electrons' response and force constants. A repeat uses VASP. Our own scripts take slopes where runs give only forces or Berry phases, impose symmetry and sum rules, find the modes, and apply Gonze and Lee's formulas."}, "notes": ["Its times may leave out other runs that it had begun."], "structure": {"cell": {"a": 7.237, "c": 64.212}, "sites": [["Nb", "18h", 0.1328, 0.8672, 0.4097], ["Br", "6c", 0, 0, 0.2349], ["Br", "6c", 0, 0, 0.3784], ["Br", "18h", 0.1655, 0.8345, 0.946], ["Br", "18h", 0.1638, 0.8362, 0.5627]], "relaxed_in": "B3LYP", "starting_structure": "a measured one from the Crystallography Open Database"}, "notes_on_the_results": {"notes": ["It was stopped before it finished."]}, "run_times": {"this_calculation": ["Our DFT code, B3LYP DFPT Γ-point phonons with their ground state, unfinished (22 atoms, 16 k-points, spin-polarised, cell with vacuum): 10 h on 32 vCPUs (Intel Xeon).", "Our DFT code, B3LYP single point (22 atoms, 16 k-points, spin-polarised, cell with vacuum): 96 s on 16 vCPUs (AMD EPYC).", "Our DFT code, B3LYP DFPT permittivity and Born charges with their ground state, unfinished (22 atoms, 16 k-points, spin-polarised, cell with vacuum): 10 h on 32 vCPUs (Intel Xeon).", "Together these used 640 vCPU-hours."]}}